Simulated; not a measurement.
{"formula": "BaSe", "space_group": "Fm-3m", "property": "the elastic constants, and the bulk, shear and Young's moduli", "method": {"name": "small strains, starting from the crystal as relaxed in vdW-DF-cx", "program": "VASP 6.6.1", "run_in": "vdW-DF-cx", "as_run": ["VASP strained the relaxed crystal, in vdW-DF-cx."], "in_general": "The cell is strained slightly along each independent direction, its atoms are relaxed, and the elastic constants are read from the stresses, in the ground state's own method and magnetic order. The moduli are Hill's means for a dense polycrystal at 0 K. They say how a perfect crystal gives at first, and nothing of when it yields or breaks. Our DFT code, VASP or ABINIT gives the forces and stresses, and our own scripts fit the constants to them. Outside our DFT code they also relax the atoms, and they correct VASP's stress for its cutoff."}, "notes": ["VASP strained the relaxed crystal, in vdW-DF-cx."], "values": {"bulk_modulus_in_GPa": 40, "shear_modulus_in_GPa": 23, "Young's_modulus_in_GPa": 57}, "structure": {"cell": {"a": 6.565}, "sites": [["Ba", "4a", 0, 0, 0], ["Se", "4b", 0.5, 0.5, 0.5]], "relaxed_in": "vdW-DF-cx", "starting_structure": "a measured one from the Crystallography Open Database"}, "notes_on_the_results": {"notes": ["Elastic constants in GPa (atoms relaxed under strains of about 1%): C₁₁ = 95.9, C₁₂ = 12.2, C₄₄ = 14.7.", "A polycrystal, by Hill's mean: bulk modulus 40.1 GPa, shear modulus 22.7 GPa, Young's modulus 57.3 GPa, Poisson's ratio 0.26."]}, "run_times": {"this_calculation": ["The learned potential PET-OMat, finite-difference Hessian to precondition DFT's relaxation, 2 runs (2 atoms): 1 s each on 4 vCPUs (AMD EPYC).", "VASP, vdW-DF-cx relaxation in a fixed cell for the elastic constants, 2 runs (2 atoms, 7×7×7 k-mesh, 1 step): 30 to 32 s each on 16 vCPUs.", "Together these used 17 vCPU-minutes."]}}